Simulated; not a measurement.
{"formula": "PdCu5Si2", "space_group": "Immm", "property": "relaxed structure and formation energy", "method": {"name": "r²SCAN", "program": "dft", "known_error": "On alloys and other crystals with few anions or none in our tests, it missed measured formation enthalpies by 0.05 eV per atom and volumes by 1.5% on average. Its competing phases and elements may have used any of our builds. Put on one zero, their energies agreed within 0.13 meV per atom in nine of ten, but about one magnetic run in fifty ended in another state."}, "notes": ["A learned potential took the relaxation's first steps, and DFT finished it. No distortion of lower symmetry was looked for, except any that an order of spins or orbitals brings, so the crystal may be unstable against one.", "The hull is built from a list of measured and predicted phases of these elements, in the same method. Most of those were relaxed by a learned potential and then loosely by DFT, which in a few left the potential's cell as it was.", "In our tests the cohesive energies of 22 transition metals missed by 0.4 eV per atom on average, and a compound carries its elements' errors in proportion.", "The states at the Fermi level are averaged over about 0.1 eV.", "A label such as Cu1 counts that element's sites, in the structure's order.", "The formation energy is relative to fcc Pd (ferromagnetic in r²SCAN, unlike the real metal; the moments lower that metal by about 10 meV per Pd atom), fcc Cu and diamond Si.", "Our list of phases has no other structure of this formula, so none was compared."], "structure": {"cell": {"a": 2.707, "b": 7.883, "c": 9.189}, "sites": [["Pd", "2a", 0, 0, 0], ["Cu", "2d", 0.5, 0, 0.5], ["Cu", "8l", 0, 0.221, 0.3647], ["Si", "4j", 0.5, 0, 0.2367]], "relaxed_in": "r²SCAN", "before_relaxation": {"source": "a calculated one from the Alexandria database", "space_group": "Immm", "cell": {"a": 2.754, "b": 7.928, "c": 9.302}, "sites": [["Pd", "2a", 0, 0, 0], ["Cu", "2d", 0.5, 0, 0.5], ["Cu", "8l", 0, 0.221, 0.3645], ["Si", "4j", 0.5, 0, 0.2361]]}}, "values": {"formation_energy_eV_per_atom": -0.112, "energy_above_hull_meV_per_atom": 79, "cohesive_energy_eV_per_atom": 4.23, "band_gap_eV": 0.0, "states_at_fermi_level_per_eV_per_atom": 0.29, "unenhanced_sommerfeld_coefficient_mJ_per_K2_per_mol_of_atoms": 0.69, "density_g_per_cm3": 8.14, "volume_Å3_per_atom": 12.25, "magnetic_order": "none", "dimensions_of_bonding": 3, "is_polar": false, "nearest_neighbours_Å": {"Cu–Si": 2.39, "Pd–Si": 2.56}, "neighbours": {"Pd": "4 Si at 2.56 Å, 2 Pd at 2.71 Å and 8 Cu at 2.87 Å", "Cu1": "2 Si at 2.42 Å and 10 Cu (8 at 2.53 and 2 at 2.71 Å) [cuboctahedron]", "Cu2": "3 Si (1 at 2.39 and 2 at 2.50 Å), 7 Cu at 2.49 to 2.71 Å and 2 Pd at 2.87 Å [anticuboctahedron]", "Si": "7 Cu (2 at 2.39, 1 at 2.42 and 4 at 2.50 Å), 2 Pd at 2.56 Å and 2 Si at 2.71 Å"}, "lowest_mixture_of_other_formulas": [{"formula": "Cu4Si", "space_group": "P2_13", "share_of_atoms": 0.781, "formation_energy_eV_per_atom": -0.081, "structure_is_from": "our own calculations"}, {"formula": "Pd2Si", "space_group": "P-62m", "share_of_atoms": 0.188, "formation_energy_eV_per_atom": -0.683, "structure_is_from": "the Materials Project"}, {"formula": "Si", "share_of_atoms": 0.031}], "energy_above_that_mixture_meV_per_atom": 79}, "notes_on_the_results": {"notes": ["No lower state came from starting with parallel spins."]}, "run_times": {"relaxation_and_ground_state": ["The learned potential PET-MAD, first guess at the structure, which DFT may not use (8 atoms): 11 s on 4 vCPUs (AMD EPYC).", "r²SCAN single point, 5 runs (8 atoms): from 7 s (96 k-points, spin-polarised) to 17 s (864 k-points) on 4 vCPUs (AMD EPYC), summing to 60 s.", "r²SCAN relaxation (8 atoms, 375 k-points, 6 steps): 7 s on 16 vCPUs (AMD EPYC).", "r²SCAN single point with band energies (8 atoms, 576 k-points, bands at 378 k-points): 12 s on 16 vCPUs (AMD EPYC).", "Together these used 9.8 vCPU-minutes."]}}